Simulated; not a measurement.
{"material": "amorphous Zn₇₅Al₁₁Hf₉In₅ oxide", "family": "amorphous oxide semiconductors", "design": {"base": "Zn", "second": "In", "second_percent": 5, "third": "Al", "third_percent": 11, "fourth": "Hf", "fourth_percent": 9}, "nominal_atomic_percent": {"Al": 5.07, "Hf": 4.15, "In": 2.3, "O": 53.92, "Zn": 34.56}, "method": "One cell of this glass, which learned potentials quenched from the melt and DFT then relaxed. One cell's values scatter about the glass's. Springs kept the hot anions from pairing. So fast a quench leaves more disorder than a real glass has, and the composition may really crystallise or unmix. VASP then calculated the cells in r²SCAN+rVV10 at one k-point, without spin. A cell counts as relaxed if no force is over 0.15 eV/Å. A learned potential proposes how the ions follow a strain or a field, and directions in which it slides are pinned. That can leave one cell's modulus a fifth too high. The moduli are Voigt's averages, an upper bound. Neighbours are counted within 1.32 times the cation's usual distance to its three nearest anions, and their means are over the cations. The mean bond length averages each kind of bond's median. The formation energy is from the elements' crystals and molecules, whose runs had their own cutoff and k-meshes, with no correction. The electrons' responses are plain r²SCAN's. ε∞ is from our DFT code, by perturbation theory on a 3×3×3 mesh, with the cells as VASP had relaxed them. The ions' part of κ is VASP's, with Born charges from a finite field at one k-point. The spectrum is VASP's, of independent electrons on a 3×3×3 mesh, with the empty bands raised by HSE06's shift. Tauc's line is fitted where α is 30,000 to 200,000 per cm, and no gap is given where it ends well below the cells' lowest transitions. The index is at 633 nm, from our DFT code's ε∞, with that spectrum's dispersion.", "check_against_measurements": {"summary": "Against measurements on dense films and bulk glasses of oxides and oxynitrides, this method's mean error, and its root-mean-square error in a change, were: density 1% low and 5% (45 cases); Young's modulus 18% low and 21% (29 cases); index 1% high and 3% (34 cases); dielectric constant κ 3% low and 37% (76 cases); Tauc gap 13% low and 23% (31 cases, and 1 with no value). Over amorphous materials of all sorts, they were 1% high and 2% for 50 bond lengths, and 1% high and 13% for 53 coordination numbers. No formation energy or thermal conductivity was compared. Those cases had ε∞ from VASP's finite field at one k-point, so the index and κ with our DFT code's ε∞ haven't been compared with measurements.", "properties": {"density": {"bar": "met", "least_change_taken_as_resolved": "12%"}, "Young's modulus": {"bar": "missed, with an error in a change of 21% (23% among films), against a bar of 11% and 64% for predicting no change", "least_change_taken_as_resolved": "26%"}, "refractive index": {"bar": "missed, with an error in a change of 4.1% among films, against a bar of 3.5% and 19% for predicting no change", "least_change_taken_as_resolved": "7%"}, "dielectric constant κ": {"bar": "missed, with an error in a change of 37% (45% among films), against a bar of 15% and 90% for predicting no change", "least_change_taken_as_resolved": "57%"}, "mean bond length": {"bar": "missed, with an error in a change of 2.7% among films, against a bar of 2% and 22% for predicting no change", "least_change_taken_as_resolved": "4%"}, "mean coordination number": {"bar": "missed, with an error in a change of 13% (15% among films), against a bar of 10% and 69% for predicting no change", "least_change_taken_as_resolved": "17%"}}}, "atoms_in_the_cell": {"Al": 6, "Hf": 4, "In": 2, "O": 55, "Zn": 35}, "density_g_per_cm3": 5.665, "youngs_modulus_gpa": 101.928, "mean_coordination": 4.404, "mean_bond_length_angstrom": 1.98, "formation_energy_ev_per_atom": -2.044, "static_dielectric_constant": 12.075, "refractive_index": 2.0, "bulk_modulus_gpa": 94.386, "shear_modulus_gpa": 38.609, "electronic_dielectric_constant": 3.848, "hse06_gap_between_levels_at_gamma_ev": 3.041, "failures": [], "structure_from_the_learned_potential": {"cubic_cell_side_angstrom": 10.824, "positions_angstrom": {"Al": [[3.104, 0.992, 7.852], [4.441, 1.838, 2.944], [7.224, 7.671, 8.759], [2.531, 5.886, 1.919], [9.839, 4.313, 9.103], [5.877, 10.258, 4.053]], "Hf": [[1.597, 8.891, 7.162], [9.7, 10.126, 9.674], [6.579, 7.393, 2.756], [5.248, 6.005, 0.065]], "In": [[0.975, 3.804, 6.927], [3.898, 3.011, 5.706]], "O": [[10.24, 9.483, 3.13], [5.244, 3.158, 3.893], [8.445, 7.378, 1.958], [0.037, 3.553, 10.479], [0.109, 1.748, 2.495], [6.054, 8.991, 8.707], [8.212, 2.817, 3.889], [5.217, 7.776, 1.42], [2.688, 7.242, 3.017], [5.375, 6.538, 4.219], [0.137, 6.625, 4.182], [5.691, 0.624, 2.731], [4.477, 2.04, 7.456], [5.697, 1.108, 10.448], [9.587, 0.554, 5.594], [4.036, 5.163, 1.509], [1.35, 10.06, 5.504], [10.424, 2.677, 8.136], [10.491, 8.236, 6.504], [2.02, 9.859, 2.474], [4.302, 9.457, 4.069], [6.411, 0.392, 5.422], [5.08, 4.754, 6.578], [1.309, 7.734, 8.857], [2.748, 1.69, 9.474], [10.642, 9.067, 0.333], [2.452, 4.539, 5.505], [7.492, 3.199, 6.577], [10.572, 0.834, 10.787], [1.675, 6.518, 0.514], [3.465, 2.005, 1.517], [3.159, 10.063, 7.877], [8.105, 3.778, 9.182], [4.076, 6.912, 9.607], [9.895, 5.875, 10.012], [7.145, 6.466, 7.493], [2.891, 7.512, 6.365], [8.061, 10.229, 0.318], [1.531, 4.511, 2.403], [6.627, 5.367, 1.892], [3.294, 9.592, 10.815], [7.838, 2.402, 1.003], [10.295, 5.303, 7.519], [10.635, 3.561, 5.122], [9.42, 4.821, 1.796], [3.205, 1.615, 4.184], [8.257, 5.924, 4.836], [8.227, 0.401, 8.389], [7.071, 9.098, 3.588], [2.495, 4.626, 8.318], [1.911, 1.825, 6.816], [6.988, 6.69, 10.218], [8.815, 8.432, 8.894], [0.321, 10.347, 8.264], [5.392, 4.238, 9.758]], "Zn": [[2.626, 10.606, 4.206], [7.904, 0.116, 6.502], [0.292, 0.801, 6.772], [6.744, 2.256, 4.999], [4.189, 8.865, 9.183], [6.618, 4.574, 7.957], [0.996, 4.875, 4.221], [7.796, 3.834, 2.332], [6.646, 10.596, 9.473], [9.79, 2.406, 0.921], [6.438, 6.085, 5.783], [3.889, 3.34, 8.916], [9.009, 9.176, 1.67], [8.491, 2.273, 7.945], [9.814, 6.563, 5.928], [5.107, 4.882, 3.102], [3.755, 0.719, 0.068], [6.692, 2.884, 10.33], [0.842, 1.958, 9.635], [10.249, 7.155, 8.582], [8.478, 6.105, 0.45], [0.958, 8.22, 3.239], [10.236, 9.559, 5.046], [3.656, 8.91, 1.901], [6.931, 0.674, 1.252], [0.226, 5.143, 0.752], [9.403, 6.159, 3.182], [2.269, 6.132, 9.472], [1.825, 2.586, 2.301], [0.435, 10.721, 1.73], [9.946, 1.909, 4.15], [3.441, 5.749, 6.853], [1.594, 8.548, 10.709], [3.735, 7.67, 4.65], [8.766, 4.091, 5.391]]}}, "structure_relaxed_by_dft": {"cubic_cell_side_angstrom": 10.78, "positions_angstrom": {"Al": [[3.107, 0.985, 7.801], [4.444, 1.835, 2.925], [7.21, 7.64, 8.693], [2.52, 5.883, 1.919], [9.812, 4.299, 9.062], [5.849, 10.196, 4.074]], "Hf": [[1.557, 8.863, 7.117], [9.651, 10.114, 9.624], [6.584, 7.344, 2.778], [5.218, 5.996, 0.057]], "In": [[0.978, 3.788, 6.889], [3.889, 3.017, 5.687]], "O": [[10.18, 9.46, 3.104], [5.243, 3.143, 3.887], [8.43, 7.304, 1.946], [0.087, 3.563, 10.411], [0.13, 1.75, 2.491], [6.038, 8.951, 8.59], [8.178, 2.771, 3.885], [5.228, 7.748, 1.43], [2.671, 7.232, 3.013], [5.334, 6.498, 4.205], [0.128, 6.631, 4.171], [5.679, 0.601, 2.745], [4.484, 2.033, 7.423], [5.674, 1.093, 10.421], [9.491, 0.555, 5.59], [4.012, 5.146, 1.493], [1.3, 10.015, 5.446], [10.385, 2.658, 8.087], [10.395, 8.217, 6.484], [2.015, 9.852, 2.437], [4.264, 9.428, 4.041], [6.332, 0.381, 5.453], [5.06, 4.738, 6.573], [1.303, 7.705, 8.805], [2.742, 1.664, 9.424], [10.619, 9.043, 0.31], [2.457, 4.543, 5.484], [7.46, 3.201, 6.566], [10.496, 0.863, 10.744], [1.68, 6.521, 0.513], [3.483, 2.026, 1.494], [3.145, 10.015, 7.8], [8.083, 3.762, 9.175], [4.053, 6.878, 9.525], [9.846, 5.858, 9.977], [7.181, 6.429, 7.433], [2.862, 7.485, 6.345], [8.007, 10.155, 0.31], [1.52, 4.512, 2.396], [6.601, 5.335, 1.867], [3.32, 9.539, 10.758], [7.809, 2.383, 1.018], [10.26, 5.281, 7.48], [10.604, 3.545, 5.095], [9.394, 4.727, 1.775], [3.168, 1.655, 4.139], [8.203, 5.879, 4.773], [8.181, 0.402, 8.389], [7.052, 9.02, 3.679], [2.476, 4.585, 8.291], [1.921, 1.818, 6.759], [6.952, 6.675, 10.153], [8.781, 8.42, 8.853], [0.33, 10.324, 8.223], [5.378, 4.224, 9.727]], "Zn": [[2.593, 10.596, 4.182], [7.825, 0.071, 6.527], [0.275, 0.816, 6.717], [6.721, 2.227, 5.012], [4.174, 8.821, 9.079], [6.599, 4.553, 7.944], [1.003, 4.892, 4.218], [7.728, 3.799, 2.357], [6.605, 10.51, 9.474], [9.768, 2.471, 0.943], [6.407, 6.03, 5.753], [3.88, 3.313, 8.906], [9.009, 9.086, 1.617], [8.454, 2.258, 7.923], [9.719, 6.545, 5.908], [5.064, 4.861, 3.09], [3.737, 0.703, 0.079], [6.663, 2.856, 10.306], [0.848, 1.945, 9.592], [10.2, 7.13, 8.545], [8.403, 6.008, 0.441], [0.961, 8.233, 3.244], [10.111, 9.521, 5.012], [3.665, 8.893, 1.905], [6.925, 0.658, 1.27], [0.238, 5.146, 0.744], [9.401, 6.087, 3.147], [2.236, 6.093, 9.432], [1.848, 2.586, 2.334], [0.427, 10.699, 1.69], [9.913, 1.88, 4.128], [3.433, 5.746, 6.859], [1.619, 8.529, 10.651], [3.721, 7.644, 4.643], [8.739, 4.059, 5.367]]}}, "run_times": ["r²SCAN response to a field in our DFT code, 4 runs (100 to 102 atoms): 30 to 34 s each on one H100."]}